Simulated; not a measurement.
{"formula": "BaAl(BO3)F2", "space_group": "P-62c", "property": "point defect", "of": {"defect": "Si on B's site"}, "method": {"name": "HSE06 supercell at one k-point, with the atoms held where r²SCAN left them after a search in PBEsol, and corrected for its size", "program": "VASP 6.6.1, with our DFT code for the band gap and the permittivities, and pydefect 0.10.1 for the correction"}, "notes": ["Charges from +1 to −3 were calculated, in a supercell of 64 atoms whose images lie 9.8 Å apart. There, at one mean-value k-point, away from Γ, VASP relaxed 14 defect structures with PBEsol, and then, with r²SCAN, the best at each charge that the defect held. A relaxation stops, often at its first step in the second functional, once it is predicted to gain under 4 meV more in the first or 8 meV in the second, and that gain is counted. One that runs out of steps may have up to 50 meV left. The size correction (after Kumagai and Oba) uses a static permittivity of 8.7 to 9.3 by axis.", "Only the nearest neighbours are listed, so longer bonds may be left out.", "The remaining notes are on the crystal's structure and ground state.", "The gap in r²SCAN is typically 20 to 30% too narrow, by our tests."], "caution": "Some of these results are doubtful; see the notes after them.", "values": {"host_band_gap_eV": 8.3, "stable_charges": [1, -1, -3], "further_charges_may_be_stable": true, "transition_levels": [{"charges": "+1/-1", "above_valence_band_eV": 6.14, "below_conduction_band_eV": 2.16}, {"charges": "-1/-3", "above_valence_band_eV": 7.89, "below_conduction_band_eV": 0.42}]}, "structure": {"cell": {"a": 4.887, "c": 9.372}, "sites": [["Ba", "2a", 0, 0, 0], ["Al", "2c", "1/3", "2/3", 0.25], ["B", "2d", "2/3", "1/3", 0.25], ["O", "6h", 0.3829, 0.0555, 0.25], ["F", "4f", "1/3", "2/3", 0.0538]], "relaxed_in": "r²SCAN", "starting_structure": "a calculated one from the Materials Project"}, "ground_state": {"method": "r²SCAN", "program": "our DFT code", "energy_above_hull_meV_per_atom": 0, "magnetic_order": "none"}, "notes_on_the_results": {"notes": ["VASP then ran HSE06 on five of the defect's structures and on the perfect cell, with the atoms held. Those are the states that were stable in r²SCAN or might become so, and the hybrid hasn't tested any other charge. The valence-band top is the perfect cell's highest level, moved by r²SCAN's step from its k-point to the true top, and the gap of 8.3 eV is HSE06's by our DFT code.", "As the Fermi level rises through the gap, the defect's charge goes from +1 to −1, then −3. (+1/−1) lies 6.14 eV above the valence-band top and 2.16 eV below the conduction-band bottom. It takes more than one electron at once (negative U), and there the charge 0 lies 0.40 eV higher. (−1/−3) lies 7.89 eV above the valence-band top and 0.42 eV below the conduction-band bottom. It takes more than one electron at once, but there the charge −2 lies 0.07 eV higher, so near that a negative U isn't shown.", "Counting from the valence-band top, the study from r²SCAN's energies, in the same gap, has (+1/−1) at 6.13 eV; (−1/−2) at 7.86 eV; (−2/−3) at 7.89 eV.", "At a charge of +1, it has 3 O at 1.58 Å and 1 F at 1.66 Å, where B had 3 O at 1.37 Å, and lies 0.4 Å off the site, and one F atom has moved 0.8 Å towards the defect's site. At a charge of −1, it has 3 O at 1.68 Å, where B had 3 O at 1.37 Å, and lies 0.5 Å off the site. At a charge of −3, it has 3 O at 1.67 Å, where B had 3 O at 1.37 Å, and lies 0.4 Å off the site.", "In the study in r²SCAN, the last electron at a charge of −3 is bound hardly more deeply, if at all, than one that traps itself in the perfect crystal, which gains 1.10 eV with its self-interaction avoided. So it may belong or pass to the host, and that charge may not be stable. HSE06 often makes so wide a gap too narrow, by a few tenths of an eV or, in the widest, by over 2 eV, so levels may lie further from one edge or both than is given, and one just inside the true gap may be missed."], "on_the_method": {"known_error": "Twenty donors' levels were 0.13 eV from measured ones on average, but the eight deeper than 0.1 eV were 0.3 off and the worst 1.2."}}, "run_times": {"this_property": ["Our DFT code, r²SCAN single point (16 atoms, 75 k-points): 14 s on 4 vCPUs (Intel Xeon).", "Our DFT code, HSE06 single point with band energies (16 atoms, 32 k-points, bands at 2 k-points): 30 s on 16 vCPUs (Intel Xeon).", "Our DFT code, r²SCAN single point with band energies (16 atoms, 108 k-points, bands at 4 k-points): 19 s on 4 vCPUs (Intel Xeon).", "Our DFT code, r²SCAN DFPT Γ-point phonons, permittivity and Born charges with their ground state (16 atoms, 75 k-points, further k-points of its own for the field's response): 27 s on 16 vCPUs (AMD EPYC).", "pydefect, finite-size charge corrections, 20 runs: 1 to 4 s each on 4 vCPUs (AMD EPYC), summing to 42 s.", "Its runs, timed or not, include those on the perfect crystal, and the semilocal search for the defect's structures."]}}